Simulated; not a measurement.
{"formula": "NaLi2Bi3S6", "space_group": "C2/m", "property": "Bader charges", "method": {"name": "r²SCAN, with Bader's analysis of the density", "program": "our DFT code", "known_error": "In our tests on over 100 crystals, our DFT code's and VASP's mean charges of an element differed by 0.01 e in the median, and by about 0.3 e at most, in perchlorates, where our DFT code's match a calculation with all the electrons."}, "notes": ["A Bader charge is not an oxidation state: in a salt it's usually smaller, and in an alloy it also counts how the atoms share the space.", "Our own script averages the atoms' charges, and gives any maximum of the density on a bond between two like atoms of a non-metal or metalloid to those atoms.", "The values leave out spin–orbit coupling.", "The remaining notes are on the crystal's structure and ground state.", "Without spin–orbit coupling, the gap in r²SCAN of a compound of Pb, Bi or Po can be far wider than the real one, as it is in PbTe and Bi₂Te₃.", "With spin–orbit coupling a gap in r²SCAN is usually too narrow, so it needn't be nearer the real one than the gap without."], "structure": {"cell": {"a": 17.255, "b": 4.001, "c": 7.978, "beta": 102.6}, "sites": [["Na", "2a", 0, 0, 0], ["Li", "4i", 0.3353, 0, 0.6761], ["Bi", "2c", 0, 0, 0.5], ["Bi", "4i", 0.3322, 0, 0.1693], ["S", "4i", 0.17, 0, 0.093], ["S", "4i", 0.1696, 0, 0.5855], ["S", "4i", 0.4945, 0, 0.7438]], "relaxed_in": "r²SCAN", "starting_structure": "a calculated one from the Alexandria database"}, "values": {"mean_charges_e": {"Na": 0.86, "Li": 0.91, "Bi": 1.37, "S": -1.13}, "mean_basin_volumes_Å3": {"Na": 9.0, "Li": 4.2, "Bi": 21.5, "S": 31.1}}, "ground_state": {"method": "r²SCAN", "program": "our DFT code", "energy_above_hull_meV_per_atom": 6, "magnetic_order": "none"}, "run_times": {"this_property": ["Our DFT code, r²SCAN single point with Bader charges (12 atoms, 162 k-points): 29 s on 4 vCPUs (Intel Xeon)."]}}